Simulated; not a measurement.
{"formula": "Y2AuAl2", "space_group": "C2/m", "property": "relaxed structure and formation energy", "method": {"name": "r²SCAN", "program": "our DFT code", "known_error": "On alloys and other crystals with few anions or none in our tests, it missed measured formation enthalpies by 0.05 eV per atom and volumes by 1.5% on average. Its competing phases and elements may have used any of our builds. Put on one zero, their energies agreed within 0.13 meV per atom in nine of ten, but about one magnetic run in fifty ended in another state."}, "notes": ["A learned potential took the relaxation's first steps, and DFT finished it. No distortion of lower symmetry was looked for, except any that an order of spins or orbitals brings, so the crystal may be unstable against one.", "The values with spin–orbit coupling rest on a further run, with no atom moved. All the others leave it out. In our tests on six compounds, our DFT code and VASP differed by 0.01 eV per atom on average in the coupling's effect on the formation energy.", "The hull is built from a list of measured and predicted phases of these elements, in the same method. Most of those were relaxed by a learned potential and then loosely by DFT, which in a few left the potential's cell as it was.", "In our tests the cohesive energies of 22 transition metals missed by 0.4 eV per atom on average, and a compound carries its elements' errors in proportion.", "The states at the Fermi level are averaged over about 0.1 eV.", "A label such as Y1 counts that element's sites, in the structure's order.", "The formation energy is relative to hcp Y (ferromagnetic in r²SCAN, unlike the real metal; the moments lower that metal by about 40 meV per Y atom), fcc Au and fcc Al.", "Our list of phases has no other structure of this formula, so none was compared."], "structure": {"cell": {"a": 10.73, "b": 4.466, "c": 10.667, "beta": 117.58}, "sites": [["Y", "4i", 0.0069, 0, 0.3279], ["Y", "4i", 0.1851, 0, 0.1079], ["Au", "4i", 0.2732, 0, 0.6593], ["Al", "4i", 0.3545, 0, 0.4447], ["Al", "4i", 0.481, 0, 0.1146]], "relaxed_in": "r²SCAN", "before_relaxation": {"source": "a calculated one from the Alexandria database", "space_group": "C2/m", "cell": {"a": 10.779, "b": 4.482, "c": 10.66, "beta": 117.56}, "sites": [["Y", "4i", 0.0055, 0, 0.3265], ["Y", "4i", 0.1845, 0, 0.1068], ["Au", "4i", 0.2746, 0, 0.6585], ["Al", "4i", 0.3565, 0, 0.4441], ["Al", "4i", 0.4789, 0, 0.1138]]}}, "values": {"formation_energy_eV_per_atom": -0.708, "energy_above_hull_meV_per_atom": 24, "cohesive_energy_eV_per_atom": 4.48, "band_gap_eV": 0.0, "states_at_fermi_level_per_eV_per_atom": 0.51, "unenhanced_sommerfeld_coefficient_mJ_per_K2_per_mol_of_atoms": 1.2, "density_g_per_cm3": 6.29, "volume_Å3_per_atom": 22.65, "magnetic_order": "none", "formation_energy_with_spin_orbit_eV_per_atom": -0.728, "band_gap_with_spin_orbit_eV": 0.0, "states_at_fermi_level_with_spin_orbit_per_eV_per_atom": 0.51, "dimensions_of_bonding": 3, "is_polar": false, "nearest_neighbours_Å": {"Au–Al": 2.59, "Y–Au": 3.07, "Y–Al": 3.11}, "neighbours": {"Y1": "4 Au (1 at 3.07, 2 at 3.21 and 1 at 3.36 Å), 7 Al at 3.11 to 3.34 Å and 4 Y (1 at 3.65, 1 at 3.74 and 2 at 3.86 Å)", "Y2": "6 Al (3 at 3.14, 2 at 3.15 and 1 at 3.19 Å), 2 Au at 3.21 Å and 6 Y at 3.55 to 3.90 Å", "Au": "4 Al (2 at 2.59, 1 at 2.62 and 1 at 2.80 Å) and 6 Y (1 at 3.07, 4 at 3.21 and 1 at 3.36 Å)", "Al1": "3 Au (2 at 2.59 and 1 at 2.80 Å), 1 Al at 2.78 Å and 6 Y at 3.12 to 3.34 Å", "Al2": "1 Au at 2.62 Å, 1 Al at 2.66 Å (Au–Al–Al 109°) and 7 Y (2 at 3.11, 3 at 3.14 and 2 at 3.15 Å)"}, "shortest_distances_of_other_pairs_Å": {"Au–Au": 3.9}, "lowest_mixture_of_other_formulas": [{"formula": "YAl2", "space_group": "Fd-3m", "share_of_atoms": 0.6, "formation_energy_eV_per_atom": -0.581, "structure_is_from": "the Materials Project"}, {"formula": "YAu", "space_group": "Cmcm", "share_of_atoms": 0.4, "formation_energy_eV_per_atom": -0.957, "structure_is_from": "the Materials Project"}], "energy_above_that_mixture_meV_per_atom": 24}, "notes_on_the_results": {"notes": ["The relaxed crystal is itself among the listed phases, one from Alexandria.", "No lower state came from starting with parallel or opposed spins."]}, "run_times": {"relaxation_and_ground_state": ["The learned potential PET-MAD, first guess at the structure, which DFT may not use (10 atoms): 13 s on 4 vCPUs (AMD EPYC).", "Our DFT code, r²SCAN single point, 4 runs (10 atoms): from 11 s (162 k-points, light settings) to 29 s (50 k-points, spin-polarised) on 4 vCPUs (AMD EPYC), summing to 65 s.", "Our DFT code, r²SCAN single point, 9 runs: from 9 s (10 atoms, 450 k-points) to 43 s (20 atoms, 96 k-points, spin-polarised, light settings) on 16 vCPUs (AMD EPYC), summing to 2.7 min.", "Our DFT code, r²SCAN relaxation (10 atoms, 196 k-points, 7 steps): 14 s on 16 vCPUs (AMD EPYC).", "Our DFT code, r²SCAN single point with band energies (10 atoms, 240 k-points, bands at 278 k-points): 16 s on 16 vCPUs (AMD EPYC).", "Our DFT code, r²SCAN single point with density of states (10 atoms, 100 k-points, 800-point k-mesh for the density of states): 11 s on 16 vCPUs (AMD EPYC).", "Our DFT code, r²SCAN+SOC single point with density of states (10 atoms, 100 k-points, 800-point k-mesh for the density of states): 27 s on 16 vCPUs (AMD EPYC).", "Together these used 66 vCPU-minutes."]}}